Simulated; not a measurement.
{"formula": "Na2CuCoF6", "space_group": "P2_1/c", "property": "magnetic ordering temperature, exchange couplings and magnons", "method": {"name": "r²SCAN+U (U = 2.3 eV on Co) fit to collinear orders' energies, with a classical Monte Carlo", "program": "The DFT code and UppASD 6.0.2", "known_error": "On oxides and fluorides with a U it was mostly too low, and came within a quarter of the measured ordering temperature for 7 of 9 in our first test but only 1 of 11 in a second, where it gave 0.1 to 2 times the measured one, and it was far too high for a ferromagnetic iodide."}, "notes": ["The couplings are from the energies of collinear orders, with the relaxed crystal held. 25 runs were made, in cells of up to 40 atoms. The k-meshes have 45 to 90 points.", "The Curie–Weiss temperature is much rougher than an ordering temperature, and can have the wrong sign where couplings compete.", "With a U the couplings and magnons may still be too strong. Classical spins order too low, which can hide that in the temperature.", "The remaining notes are on the crystal's structure and ground state.", "r²SCAN+U can choose the wrong magnetic order, or give one to a crystal that really has none."], "caution": "Some of these results are doubtful; see the notes after them.", "structure": {"cell": {"a": 5.4, "b": 5.691, "c": 9.195, "beta": 124.92}, "sites": [["Na", "4e", 0.2748, 0.0668, 0.7564], ["Cu", "2a", 0, 0, 0], ["Co", "2d", 0.5, 0, 0.5], ["F", "4e", 0.1314, 0.0395, 0.2394], ["F", "4e", 0.2671, 0.6858, 0.0641], ["F", "4e", 0.3499, 0.1952, 0.0469]], "relaxed_in": "r²SCAN+U (U = 2.3 eV on Co)", "starting_structure": "a calculated one from the Alexandria database"}, "values": {"curie_temperature_K": null}, "ground_state": {"method": "r²SCAN+U", "program": "dft", "energy_above_hull_meV_per_atom": 12, "magnetic_order": "ferrimagnetic"}, "notes_on_the_results": {"notes": ["This fit gave KCuF₃ five times its measured temperature, so with spins on Cu none of the figures below is given as a value.", "They are fitted to E = −Σ J e·e over pairs of unit vectors, so a positive J favours parallel spins. There are 15 couplings, out to 7.5 Å, which take in those of longer bonds. Of the couplings, 7 are too small to tell from none, and taken as none. The fit has no separate term for 2 bonds within that reach, the shortest at 6.64 Å, so their couplings are either missing or taken in by others. The fit misses the energies by 0.05 meV per spin, where those energies span 37 meV per spin. The spins are Cu 1.0 and Co 3.0 μB, by the orders' net moments.", "The chief couplings in meV, each with the first atom's number of such neighbours and how their spins lie: Cu–Co −10.6 (2 at 3.77 Å, opposed), −7.2 (2 at 3.92 Å, opposed), −0.9 (2 at 3.92 Å, opposed); Co–Co −0.39 (2 at 5.40 Å, parallel), −0.06 (4 at 5.40 Å, parallel), −0.50 (2 at 5.69 Å, parallel); Cu–Cu −0.06 (4 at 5.41 Å, parallel), −0.06 (4 at 5.47 Å, parallel).", "All of one atom's couplings add up to: Cu +36.9, Co +35.3 meV. In such a sum each counts as positive where it favours this order. In the model, parallel spins lie 37 meV per spin above this order, with the structure held.", "In the model this order is stable against every small turn, so no spiral, canting or other order lies lower.", "In a classical Monte Carlo (UppASD) it orders at 89 K, against 140 K in mean field. The Curie–Weiss temperature is −94 K for these classical spins. In a ferrimagnet the Curie–Weiss temperature describes only the susceptibility far above the transition, and says little about the transition itself.", "Magnons, by UppASD's linear spin-wave theory without anisotropy: their band is 74 meV wide, and the stiffness D of ħω = Dq² is 151 meV Å², the geometric mean of three principal values that run from 100 to 290. That is an exchange stiffness A of 1.0 pJ/m.", "With the same couplings, quantum spins that all had one S would have mean-field and Curie–Weiss temperatures (S + 1)/S times as large as these classical ones. But the model's moments differ in size, and if the real spins do too, no such factor holds.", "The remaining notes are on the crystal's structure and ground state.", "The crystal has moments on Cu, which has no U, and in our tests on such compounds the gap in r²SCAN+U was typically a third of HSE06's."]}, "run_times": {"this_property": ["r²SCAN+U single point, 25 runs (spin-polarised): from 16 s (20 atoms, 90 k-points) to 69 s (40 atoms, 50 k-points) on 16 vCPUs, summing to 19 min.", "UppASD, classical Heisenberg Monte Carlo temperature scan with the model's ground state and spin waves (4 spins and 28 couplings per cell, supercells of some thousands of spins): 17 s on 16 vCPUs (Intel Xeon).", "Together these used 5.2 vCPU-hours."]}}